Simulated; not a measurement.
{"formula": "Co4Zn5", "space_group": "I4/mmm", "property": "plasma frequency and Fermi velocity", "method": {"name": "r²SCAN", "program": "The DFT code and BoltzTraP2 26.3.1", "known_error": "In our tests on 28 metals, its plasma frequencies missed the measured ones by 13% in the median and were mostly too high, most of all in the magnets Fe and FeSn, at 1.7 and 2.6 times the measured."}, "notes": ["BoltzTraP2 interpolated the bands from 1170 irreducible k-points. The sums over the Fermi surface are at 300 K, without spin–orbit coupling. The plasma frequency is Drude's, unscreened. All electrons are taken to have one mean free path λ, which isn't calculated. Correlations that make electrons heavier are left out.", "These are the figures of the magnetic order that is given, and can change much with that order.", "The remaining notes are on the crystal's structure and ground state.", "r²SCAN puts the magnetic metals Cr, Fe and Co too low in energy beside many of their compounds, so one that has been made can seem unstable, most of all where that element is among its competing phases.", "r²SCAN can give a metal moments that are too large, or that the real one lacks, and can choose the wrong order."], "values": {"plasma_frequency_eV": 6.12, "rms_fermi_velocity_1e5_m_per_s": 6.47, "resistivity_times_mean_free_path_1e-16_ohm_m2": 11.1, "lowest_plasma_frequency_eV": 6.11, "highest_plasma_frequency_eV": 6.13, "resistivity_times_mean_free_path_along_best_axis_1e-16_ohm_m2": 10.1, "resistivity_times_mean_free_path_along_worst_axis_1e-16_ohm_m2": 11.7, "spin_polarisation_of_current_percent": 85}, "structure": {"cell": {"a": 7.737, "c": 3.691}, "sites": [["Co", "8i", 0.3385, 0, 0], ["Zn", "2a", 0, 0, 0], ["Zn", "8h", 0.3298, 0.3298, 0]], "relaxed_in": "r²SCAN", "starting_structure": "a calculated one from the Alexandria database"}, "ground_state": {"method": "r²SCAN", "program": "dft", "energy_above_hull_meV_per_atom": 66, "magnetic_order": "ferromagnetic"}, "notes_on_the_results": {"notes": ["The plasma frequency is 6.11 eV in the ab plane and 6.13 along c, with a root mean square of 6.12.", "The resistivity times λ is 11.7 × 10⁻¹⁶ Ω m² in the ab plane and 10.1 along c, with a harmonic mean of 11.1.", "The mean plasma frequency is 5.88 eV for the majority spin and 1.69 eV for the minority spin, which add in squares. In these sums the two spins have 0.15 and 0.27 states per eV and atom, with root-mean-square velocities of 10.3 and 2.23 × 10⁵ m/s. With one relaxation time, the current's spin polarisation is 85%, in favour of the majority spin."]}, "run_times": {"this_property": ["r²SCAN single point with band energies, 8 runs (9 atoms, 1,296 k-points, spin-polarised): from 10 s (bands at 78 k-points) to 73 s (bands at 585 k-points) on 16 vCPUs, summing to 3.8 min.", "BoltzTraP2, band interpolation and Boltzmann transport, 4 runs (9 atoms, 12 bands): from 18 s (78 irreducible k-points) to 34 s (1,170 irreducible k-points) on 4 vCPUs (AMD EPYC), summing to 1.8 min.", "Together these used 68 vCPU-minutes."]}}